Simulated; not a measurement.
{"series": "A free film of tetragonal (P4₂/nmc) ZrO2 with (101) faces, 5 layers of cations thick, at its crystal's own lattice, with n × (O replaced by 2 F) on each face of the cell", "what_changes": "the number n", "about": "These values are gathered from the members' own records, and the series may have further members that aren't given here. A pair of members is compared in the methods that have both. The methods disagree on it if two put it in opposite orders, each by more than any stated margin, and it's otherwise too close to tell if one is within that margin. Signs are counted likewise. A percentage is null where the mean size is within the margin. Agreement between methods doesn't show that they're right.", "quantities": [{"quantity": "the mean surface energy of its two faces, against free HF and H2O at 0 K, in J/m²", "methods_and_checks": ["Single points, in VASP unless another code is named, on r²SCAN+rVV10 structures that the learned potential PET-MAD searched, at 0 K with static nuclei. One-shot HSE06 is HSE06's energy and levels on r²SCAN+rVV10's orbitals, without self-consistency. It hasn't been checked against measurements. A search with twice the effort, from another seed, found a lower form, by over 0.02 J/m², in 3 of 34 films with an ending or moved ions that keep their phase. The largest gain was 0.09 J/m², or 8% of their mean surface energy. The records give the forms so found, but a film with no such start may have missed as much."], "members": [{"member": "n = 1", "r²SCAN+rVV10": 0.553, "r²SCAN": 0.34, "PBEsol": 0.365, "LDA": 0.515, "one-shot HSE06": 0.303}, {"member": "n = 2", "r²SCAN+rVV10": -0.137, "r²SCAN": -0.341, "PBEsol": -0.231, "LDA": -0.139, "one-shot HSE06": -0.31}, {"member": "n = 4", "note": "It was cut through a plane of cations, which left at least one face grooved or stepped, with its outer plane only partly filled. Its layers here are equal groups of cations in order of their heights as cut, and one may span two planes. It lies on another cut of the crystal than the one that breaks the fewest bonds, on which it ended higher or left its phase. Like films may lie on either cut, and a difference between them can be mainly due to that. The bare film that its change counts from lies on another cut of the crystal, so that change includes rearranging the film from one cut to the other.", "r²SCAN+rVV10": -1.143, "r²SCAN": -1.333, "PBEsol": -1.105, "LDA": -1.172, "one-shot HSE06": -1.239}], "agreement": {"margin": 0.02, "all methods": {"on_each_member's_sign": {"agree": 3, "disagree": 0}, "on_each_pair's_order": {"agree": 3, "disagree": 0}}, "r²SCAN against r²SCAN+rVV10": {"on_each_member's_sign": {"agree": 3, "disagree": 0}, "on_each_pair's_order": {"agree": 3, "disagree": 0}, "mean_difference": -0.202, "mean_absolute_difference_as_percent_of_the_mean_size": 33.1, "mean_absolute_difference_in_changes_between_members_as_percent_of_their_mean_size": 1.4}, "PBEsol against r²SCAN+rVV10": {"on_each_member's_sign": {"agree": 3, "disagree": 0}, "on_each_pair's_order": {"agree": 3, "disagree": 0}, "mean_difference": -0.0813, "mean_absolute_difference_as_percent_of_the_mean_size": 17.5, "mean_absolute_difference_in_changes_between_members_as_percent_of_their_mean_size": 13.3}, "LDA against r²SCAN+rVV10": {"on_each_member's_sign": {"agree": 3, "disagree": 0}, "on_each_pair's_order": {"agree": 3, "disagree": 0}, "mean_difference": -0.023, "mean_absolute_difference_as_percent_of_the_mean_size": 3.8, "mean_absolute_difference_in_changes_between_members_as_percent_of_their_mean_size": 2.1}, "one-shot HSE06 against r²SCAN+rVV10": {"on_each_member's_sign": {"agree": 3, "disagree": 0}, "on_each_pair's_order": {"agree": 3, "disagree": 0}, "mean_difference": -0.173, "mean_absolute_difference_as_percent_of_the_mean_size": 28.3, "mean_absolute_difference_in_changes_between_members_as_percent_of_their_mean_size": 9.1}}}, {"quantity": "the film's energy over the compound's usual crystal, against free HF and H2O at 0 K, in meV per cation", "methods_and_checks": ["Single points, in VASP unless another code is named, on r²SCAN+rVV10 structures that the learned potential PET-MAD searched, at 0 K with static nuclei. One-shot HSE06 is HSE06's energy and levels on r²SCAN+rVV10's orbitals, without self-consistency. It hasn't been checked against measurements. A search with twice the effort, from another seed, found a lower form, by over 0.02 J/m², in 3 of 34 films with an ending or moved ions that keep their phase. The largest gain was 0.09 J/m², or 8% of their mean surface energy. The records give the forms so found, but a film with no such start may have missed as much."], "members": [{"member": "n = 1", "r²SCAN+rVV10": 217.9, "r²SCAN": 176.3, "PBEsol": 182.2, "LDA": 201.0, "one-shot HSE06": 182.6}, {"member": "n = 2", "r²SCAN+rVV10": 22.1, "r²SCAN": -17.1, "PBEsol": 13.2, "LDA": 15.3, "one-shot HSE06": 8.8}, {"member": "n = 4", "note": "It was cut through a plane of cations, which left at least one face grooved or stepped, with its outer plane only partly filled. Its layers here are equal groups of cations in order of their heights as cut, and one may span two planes. It lies on another cut of the crystal than the one that breaks the fewest bonds, on which it ended higher or left its phase. Like films may lie on either cut, and a difference between them can be mainly due to that. The bare film that its change counts from lies on another cut of the crystal, so that change includes rearranging the film from one cut to the other.", "r²SCAN+rVV10": -263.6, "r²SCAN": -298.5, "PBEsol": -235.0, "LDA": -277.8, "one-shot HSE06": -255.0}], "agreement": {"margin": 3.0, "all methods": {"on_each_member's_sign": {"agree": 2, "disagree": 1}, "on_each_pair's_order": {"agree": 3, "disagree": 0}}, "r²SCAN against r²SCAN+rVV10": {"on_each_member's_sign": {"agree": 2, "disagree": 1}, "on_each_pair's_order": {"agree": 3, "disagree": 0}, "mean_difference": -38.6, "mean_absolute_difference_as_percent_of_the_mean_size": 23.0, "mean_absolute_difference_in_changes_between_members_as_percent_of_their_mean_size": 1.4}, "PBEsol against r²SCAN+rVV10": {"on_each_member's_sign": {"agree": 3, "disagree": 0}, "on_each_pair's_order": {"agree": 3, "disagree": 0}, "mean_difference": -5.33, "mean_absolute_difference_as_percent_of_the_mean_size": 14.5, "mean_absolute_difference_in_changes_between_members_as_percent_of_their_mean_size": 13.4}, "LDA against r²SCAN+rVV10": {"on_each_member's_sign": {"agree": 3, "disagree": 0}, "on_each_pair's_order": {"agree": 3, "disagree": 0}, "mean_difference": -12.6, "mean_absolute_difference_as_percent_of_the_mean_size": 7.5, "mean_absolute_difference_in_changes_between_members_as_percent_of_their_mean_size": 2.1}, "one-shot HSE06 against r²SCAN+rVV10": {"on_each_member's_sign": {"agree": 3, "disagree": 0}, "on_each_pair's_order": {"agree": 3, "disagree": 0}, "mean_difference": -13.3, "mean_absolute_difference_as_percent_of_the_mean_size": 11.4, "mean_absolute_difference_in_changes_between_members_as_percent_of_their_mean_size": 9.1}}}, {"quantity": "the film's gap, in eV", "methods_and_checks": ["Single points, in VASP unless another code is named, on r²SCAN+rVV10 structures that the learned potential PET-MAD searched, at 0 K with static nuclei. One-shot HSE06 is HSE06's energy and levels on r²SCAN+rVV10's orbitals, without self-consistency. The crystals' ionisation energies in HSE06, one-shot or self-consistent, against 9 from photoemission on oxides and GaN: 7% off on average (our mark is 10%), and 3 are too large in size; the changes between them are 71% off (mark 50%), and 24 of 27 go the right way. This missed our marks. A search with twice the effort, from another seed, found a lower form, by over 0.02 J/m², in 3 of 34 films with an ending or moved ions that keep their phase. The largest gain was 0.09 J/m², or 8% of their mean surface energy. The records give the forms so found, but a film with no such start may have missed as much. One-shot gaps are wider than self-consistent ones by 10% in TiO2, 32% in CeO2, and within 5% of them in our other compounds that had both."], "members": [{"member": "n = 1", "r²SCAN+rVV10": 4.56, "one-shot HSE06": 5.79}, {"member": "n = 2", "r²SCAN+rVV10": 4.79, "one-shot HSE06": 6.01}, {"member": "n = 4", "note": "It was cut through a plane of cations, which left at least one face grooved or stepped, with its outer plane only partly filled. Its layers here are equal groups of cations in order of their heights as cut, and one may span two planes. It lies on another cut of the crystal than the one that breaks the fewest bonds, on which it ended higher or left its phase. Like films may lie on either cut, and a difference between them can be mainly due to that. The bare film that its change counts from lies on another cut of the crystal, so that change includes rearranging the film from one cut to the other.", "r²SCAN+rVV10": 4.81, "one-shot HSE06": 6.05}], "agreement": {"margin": 0.05, "one-shot HSE06 against r²SCAN+rVV10": {"on_each_member's_sign": {"agree": 3, "disagree": 0}, "on_each_pair's_order": {"agree": 2, "disagree": 0, "too_close_to_tell": 1}, "mean_difference": 1.23, "mean_absolute_difference_as_percent_of_the_mean_size": 26.1, "mean_absolute_difference_in_changes_between_members_as_percent_of_their_mean_size": 8.0}}}, {"quantity": "the crystal's ionisation energy through the film's faces, as their mean, in eV", "methods_and_checks": ["Single points, in VASP unless another code is named, on r²SCAN+rVV10 structures that the learned potential PET-MAD searched, at 0 K with static nuclei. One-shot HSE06 is HSE06's energy and levels on r²SCAN+rVV10's orbitals, without self-consistency. The crystals' ionisation energies in HSE06, one-shot or self-consistent, against 9 from photoemission on oxides and GaN: 7% off on average (our mark is 10%), and 3 are too large in size; the changes between them are 71% off (mark 50%), and 24 of 27 go the right way. This missed our marks. A search with twice the effort, from another seed, found a lower form, by over 0.02 J/m², in 3 of 34 films with an ending or moved ions that keep their phase. The largest gain was 0.09 J/m², or 8% of their mean surface energy. The records give the forms so found, but a film with no such start may have missed as much. One-shot gaps are wider than self-consistent ones by 10% in TiO2, 32% in CeO2, and within 5% of them in our other compounds that had both."], "members": [{"member": "n = 1", "r²SCAN+rVV10": 8.37, "one-shot HSE06": 9.08}, {"member": "n = 2", "r²SCAN+rVV10": 9.1, "one-shot HSE06": 9.82}, {"member": "n = 4", "note": "It was cut through a plane of cations, which left at least one face grooved or stepped, with its outer plane only partly filled. Its layers here are equal groups of cations in order of their heights as cut, and one may span two planes. It lies on another cut of the crystal than the one that breaks the fewest bonds, on which it ended higher or left its phase. Like films may lie on either cut, and a difference between them can be mainly due to that. The bare film that its change counts from lies on another cut of the crystal, so that change includes rearranging the film from one cut to the other.", "r²SCAN+rVV10": 8.94, "one-shot HSE06": 9.66}], "agreement": {"margin": 0.05, "one-shot HSE06 against r²SCAN+rVV10": {"on_each_member's_sign": {"agree": 3, "disagree": 0}, "on_each_pair's_order": {"agree": 3, "disagree": 0}, "mean_difference": 0.717, "mean_absolute_difference_as_percent_of_the_mean_size": 8.1, "mean_absolute_difference_in_changes_between_members_as_percent_of_their_mean_size": 1.4}}}, {"quantity": "the energy of the change from the bare film, against free HF and H2O at 0 K, in eV for each (O replaced by 2 F)", "methods_and_checks": ["Single points, in VASP unless another code is named, on r²SCAN+rVV10 structures that the learned potential PET-MAD searched, at 0 K with static nuclei. One-shot HSE06 is HSE06's energy and levels on r²SCAN+rVV10's orbitals, without self-consistency. It hasn't been checked against measurements. A search with twice the effort, from another seed, found a lower form, by over 0.02 J/m², in 3 of 34 films with an ending or moved ions that keep their phase. The largest gain was 0.09 J/m², or 8% of their mean surface energy. The records give the forms so found, but a film with no such start may have missed as much."], "members": [{"member": "n = 1", "r²SCAN+rVV10": -2.576, "r²SCAN": -2.551, "PBEsol": -2.345, "LDA": -2.542, "one-shot HSE06": -2.432}, {"member": "n = 2", "r²SCAN+rVV10": -2.267, "r²SCAN": -2.242, "PBEsol": -2.018, "LDA": -2.199, "one-shot HSE06": -2.085}, {"member": "n = 4", "note": "It was cut through a plane of cations, which left at least one face grooved or stepped, with its outer plane only partly filled. Its layers here are equal groups of cations in order of their heights as cut, and one may span two planes. It lies on another cut of the crystal than the one that breaks the fewest bonds, on which it ended higher or left its phase. Like films may lie on either cut, and a difference between them can be mainly due to that. The bare film that its change counts from lies on another cut of the crystal, so that change includes rearranging the film from one cut to the other.", "r²SCAN+rVV10": -1.848, "r²SCAN": -1.825, "PBEsol": -1.629, "LDA": -1.833, "one-shot HSE06": -1.702}], "agreement": {"margin": 0.03, "all methods": {"on_each_member's_sign": {"agree": 3, "disagree": 0}, "on_each_pair's_order": {"agree": 3, "disagree": 0}}, "r²SCAN against r²SCAN+rVV10": {"on_each_member's_sign": {"agree": 3, "disagree": 0}, "on_each_pair's_order": {"agree": 3, "disagree": 0}, "mean_difference": 0.0243, "mean_absolute_difference_as_percent_of_the_mean_size": 1.1, "mean_absolute_difference_in_changes_between_members_as_percent_of_their_mean_size": 0.3}, "PBEsol against r²SCAN+rVV10": {"on_each_member's_sign": {"agree": 3, "disagree": 0}, "on_each_pair's_order": {"agree": 3, "disagree": 0}, "mean_difference": 0.233, "mean_absolute_difference_as_percent_of_the_mean_size": 10.4, "mean_absolute_difference_in_changes_between_members_as_percent_of_their_mean_size": 4.1}, "LDA against r²SCAN+rVV10": {"on_each_member's_sign": {"agree": 3, "disagree": 0}, "on_each_pair's_order": {"agree": 3, "disagree": 0}, "mean_difference": 0.039, "mean_absolute_difference_as_percent_of_the_mean_size": 1.7, "mean_absolute_difference_in_changes_between_members_as_percent_of_their_mean_size": 7.3}, "one-shot HSE06 against r²SCAN+rVV10": {"on_each_member's_sign": {"agree": 3, "disagree": 0}, "on_each_pair's_order": {"agree": 3, "disagree": 0}, "mean_difference": 0.157, "mean_absolute_difference_as_percent_of_the_mean_size": 7.1, "mean_absolute_difference_in_changes_between_members_as_percent_of_their_mean_size": 5.2}}}, {"quantity": "the mean surface stress, in N/m", "methods_and_checks": ["Single points, in VASP unless another code is named, on r²SCAN+rVV10 structures that the learned potential PET-MAD searched, at 0 K with static nuclei. One-shot HSE06 is HSE06's energy and levels on r²SCAN+rVV10's orbitals, without self-consistency. It hasn't been checked against measurements. A search with twice the effort, from another seed, found a lower form, by over 0.02 J/m², in 3 of 34 films with an ending or moved ions that keep their phase. The largest gain was 0.09 J/m², or 8% of their mean surface energy. The records give the forms so found, but a film with no such start may have missed as much."], "members": [{"member": "n = 1", "r²SCAN+rVV10": 2.92}, {"member": "n = 2", "r²SCAN+rVV10": 2.17}, {"member": "n = 4", "note": "It was cut through a plane of cations, which left at least one face grooved or stepped, with its outer plane only partly filled. Its layers here are equal groups of cations in order of their heights as cut, and one may span two planes. It lies on another cut of the crystal than the one that breaks the fewest bonds, on which it ended higher or left its phase. Like films may lie on either cut, and a difference between them can be mainly due to that. The bare film that its change counts from lies on another cut of the crystal, so that change includes rearranging the film from one cut to the other.", "r²SCAN+rVV10": -0.96}]}]}